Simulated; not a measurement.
{"formula": "Ba4AsSe2", "space_group": "Cmcm", "property": "orbital make-up of the electronic states", "method": {"name": "r²SCAN+rVV10, with Löwdin's projections of the states", "program": "our DFT code", "known_error": "In our tests on 61 crystals, our DFT code and VASP agreed within 0.05 eV on a centre and 1 point on a share nine times in ten, but another choice of orbitals often changes a share by 10 to 60% of itself, and typically moves a centre by 0.1 eV, or by 0.3 for an early metal's d and 0.7 for a metal's p."}, "notes": ["Our DFT code projects the states on free atoms' orbitals, made orthogonal by Löwdin's method, and our own script averages over energy, so counts and shares are approximate.", "A shell's centre is the mean energy of the middle 80% of its filled states, over all its element's atoms, and its marks are the means around their 10% and 90% points. Its count includes its share of the bonds, so a formally empty shell has one too.", "Energies are from the valence-band top, and states are counted down to −17 eV. A shell may have gaps between its marks, so its centre is a mean and needn't be a level. Weight in a distant band can pull a mark far out, and the centre too.", "The shares of the highest filled and the lowest empty state are means over any states that are degenerate with them. Those within 0.3 eV can differ, since a flatter band nearby can outweigh that state.", "The rest of the states lies in shells that aren't named, such as most elements' outer s, or in no orbital, as between the atoms. Most metals' empty p shells aren't projected on, so their neighbours' counts and shares take in part of that weight.", "The empty d shell of Ba is projected on for the shares, and not for the counts.", "The d shell of Ba is wide enough to take in part of the neighbours' states, so its weight in the filled states can be too high.", "These states are calculated without spin–orbit coupling, which would split Ba 5p and Se 4p.", "The remaining notes are on the crystal's structure and ground state.", "r²SCAN+rVV10 can choose the wrong magnetic order, or give one to a crystal that really has none."], "structure": {"cell": {"a": 4.645, "b": 15.115, "c": 15.489}, "sites": [["Ba", "4a", 0, 0, 0], ["Ba", "4c", 0, 0.4573, 0.25], ["Ba", "8f", 0, 0.2766, 0.6294], ["As", "4c", 0, 0.1143, 0.25], ["Se", "8f", 0, 0.3643, 0.059]], "relaxed_in": "r²SCAN+rVV10", "starting_structure": "a calculated one from the Alexandria database"}, "values": {"filled_shells": {"Ba 5p": {"electrons_per_atom": 6.0, "centre_eV": -14.32, "lower_mark_eV": -14.9, "upper_mark_eV": -13.6}, "As 4s": {"electrons_per_atom": 1.8, "centre_eV": -9.77, "lower_mark_eV": -10.3, "upper_mark_eV": -9.7}, "As 4p": {"electrons_per_atom": 4.9, "centre_eV": -1.8, "lower_mark_eV": -2.2, "upper_mark_eV": -1.5}, "Se 4p": {"electrons_per_atom": 5.4, "centre_eV": -3.44, "lower_mark_eV": -4.0, "upper_mark_eV": -3.0}}, "shares_within_0.3_eV_of_the_valence_band_top_percent": {"Ba 5d": 66, "As 4p": 5, "Se 4p": 4, "As 4s": 1, "the rest": 24}, "shares_within_0.3_eV_of_the_conduction_band_bottom_percent": {"Ba 5d": 90, "As 4p": 2, "Se 4p": 1, "the rest": 6}, "shares_of_the_highest_filled_state_percent": {"Ba 5d": 69, "As 4p": 7, "Se 4p": 4, "As 4s": 1, "the rest": 20}, "shares_of_the_lowest_empty_state_percent": {"Ba 5d": 95, "As 4p": 1, "the rest": 4}}, "ground_state": {"method": "r²SCAN+rVV10", "program": "our DFT code", "energy_above_hull_meV_per_atom": 68, "magnetic_order": "antiferromagnetic"}, "notes_on_the_results": {"notes": ["The highest energy at which Ba 5p holds most of the states is −13.91 eV, and the next band begins 0.60 eV above that.", "The remaining notes are on the crystal's structure and ground state.", "Each spin is spread over several atoms or lies between them. The spin density's absolute value adds up to 0.86 μB per formula unit, and the moments within atomic spheres, without their signs, to 0.16. The state that counts as parallel spins has a net moment of 0.98 μB per formula unit."]}, "run_times": {"this_property": ["Our DFT code, r²SCAN+rVV10 single point with density of states, 2 runs (14 atoms, 147 k-points, 676-point k-mesh for the density of states, spin-polarised): 6.0 to 9.0 min each on 16 vCPUs (Intel Xeon).", "Of these, the runs added for the analysis of the shells (methods run: r²SCAN+rVV10) used 2.4 vCPU-hours.", "A calculation may also rest on runs that weren't added for it."]}}